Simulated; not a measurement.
{"formula": "SrPdIn", "space_group": "P-62m", "property": "relaxed structure and formation energy", "method": {"name": "r²SCAN", "program": "dft", "known_error": "On alloys and other crystals with few anions or none in our tests, it missed measured formation enthalpies by 0.05 eV per atom and volumes by 1.5% on average. Its competing phases and elements may have used any of our builds. Put on one zero, their energies agreed within 0.13 meV per atom in nine of ten, but about one magnetic run in fifty ended in another state."}, "notes": ["A learned potential took the relaxation's first steps, and DFT finished it. No distortion of lower symmetry was looked for, except any that an order of spins or orbitals brings, so the crystal may be unstable against one.", "The hull is built from a list of measured and predicted phases of these elements, in the same method. Most of those were relaxed by a learned potential and then loosely by DFT, which in a few left the potential's cell as it was.", "In our tests the cohesive energies of 22 transition metals missed by 0.4 eV per atom on average, and a compound carries its elements' errors in proportion.", "The states at the Fermi level are averaged over about 0.1 eV.", "A label such as Pd1 counts that element's sites, in the structure's order.", "The formation energy is relative to fcc Sr (ferromagnetic in r²SCAN, unlike the real metal; the moments lower that metal by about 8 meV per Sr atom), fcc Pd (ferromagnetic in r²SCAN, unlike the real metal; the moments lower that metal by about 10 meV per Pd atom) and tetragonal In."], "structure": {"cell": {"a": 7.724, "c": 4.331}, "sites": [["Sr", "3f", 0.4128, 0, 0], ["Pd", "1a", 0, 0, 0], ["Pd", "2d", "1/3", "2/3", 0.5], ["In", "3g", 0.7559, 0, 0.5]], "relaxed_in": "r²SCAN", "before_relaxation": {"source": "a calculated one from the Alexandria database", "space_group": "P-62m", "cell": {"a": 7.91, "c": 4.215}, "sites": [["Sr", "3f", 0.4098, 0, 0], ["Pd", "1a", 0, 0, 0], ["Pd", "2d", "1/3", "2/3", 0.5], ["In", "3g", 0.7493, 0, 0.5]]}}, "values": {"formation_energy_eV_per_atom": -0.688, "energy_above_hull_meV_per_atom": 32, "cohesive_energy_eV_per_atom": 3.45, "band_gap_eV": 0.0, "states_at_fermi_level_per_eV_per_atom": 0.64, "unenhanced_sommerfeld_coefficient_mJ_per_K2_per_mol_of_atoms": 1.52, "density_g_per_cm3": 6.88, "volume_Å3_per_atom": 24.86, "magnetic_order": "none", "dimensions_of_bonding": 3, "is_polar": false, "nearest_neighbours_Å": {"Pd–In": 2.87, "Sr–Pd": 3.18}, "neighbours": {"Sr": "5 Pd (4 at 3.18 and 1 at 3.19 Å) and 6 In (2 at 3.42 and 4 at 3.52 Å)", "Pd1": "6 In at 2.87 Å and 3 Sr at 3.19 Å", "Pd2": "3 In at 2.98 Å and 6 Sr at 3.18 Å", "In": "4 Pd (2 at 2.87 and 2 at 2.98 Å), 2 In at 3.27 Å and 6 Sr (2 at 3.42 and 4 at 3.52 Å)"}, "lowest_mixture_of_other_formulas": [{"formula": "Sr2Pd2In", "space_group": "C2/c", "share_of_atoms": 0.556, "formation_energy_eV_per_atom": -0.71, "structure_is_from": "the Materials Project"}, {"formula": "SrPdIn2", "space_group": "Cmcm", "share_of_atoms": 0.444, "formation_energy_eV_per_atom": -0.697, "structure_is_from": "the Materials Project"}], "energy_above_that_mixture_meV_per_atom": 17}, "notes_on_the_results": {"notes": ["The crystal lies 32 meV per atom above another structure of this formula, one from the Materials Project in space group Pnma. That structure has a formation energy of −0.720 eV per atom and 24.9 Å³ per atom, and is listed with 12 atoms in its primitive cell. On its own mesh of k-points, that structure's gap is zero in r²SCAN. The Materials Project or the COD lists a sample in that space group.", "No lower state came from starting with parallel or opposed spins."]}, "run_times": {"relaxation_and_ground_state": ["The learned potential PET-MAD, first guess at the structure, which DFT may not use (9 atoms): 18 s on 4 vCPUs (AMD EPYC).", "r²SCAN single point, 9 runs (9 atoms): from 10 s (200 k-points, light settings) to 41 s (200 k-points, spin-polarised, light settings) on 4 vCPUs (Intel Xeon), summing to 4.2 min.", "r²SCAN single point, 3 runs (18 atoms, spin-polarised, light settings): from 11 s (100 k-points) to 23 s (144 k-points) on 16 vCPUs (Intel Xeon), summing to 47 s.", "r²SCAN relaxation (9 atoms, 225 k-points, 12 steps): 82 s on 4 vCPUs (Intel Xeon).", "r²SCAN relaxation (9 atoms, 588 k-points, 5 steps): 16 s on 16 vCPUs (Intel Xeon).", "r²SCAN single point with band energies (9 atoms, 225 k-points, bands at 116 k-points): 16 s on 16 vCPUs (Intel Xeon).", "Together these used 44 vCPU-minutes."]}}